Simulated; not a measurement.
{"formula": "NaCuUTe3", "space_group": "Cmcm", "property": "band gap", "method": {"name": "HSE06, without phonons or spin–orbit coupling", "program": "dft", "known_error": "We have no test on such magnets, and in our tests on four magnetic dioxides of actinides HSE06 missed the measured gap by 0.3 eV on average."}, "notes": ["Whether the gap is direct is judged in the zone of the magnetic cell, which is twice as large as the crystal's primitive cell and folds its bands.", "Spin–orbit coupling, which is left out, splits a partly filled f shell, and may change this gap markedly.", "The remaining notes are on the crystal's structure and ground state.", "A partly filled 5f shell has several states in r²SCAN, and a calculation can end in one that is up to 0.1 eV per atom above the lowest, with another gap and another ranking of the magnetic orders.", "The ground state's moments on uranium are the spins alone, without the orbital moments that spin–orbit coupling brings. The real moments on uranium, and their order, may be quite different, or they may vanish.", "r²SCAN+rVV10 can choose the wrong magnetic order, or give one to a crystal that really has none."], "caution": "The crystal's structure or ground state is in some doubt; see the notes after the results.", "values": {"band_gap_eV": 1.5, "gap_type": "indirect", "least_direct_gap_eV": 1.65, "band_gap_with_spin_orbit_eV": null}, "structure": {"cell": {"a": 4.252, "b": 14.461, "c": 11.342}, "sites": [["Na", "4c", 0, 0.2415, 0.25], ["Cu", "4c", 0, 0.5275, 0.25], ["U", "4a", 0, 0, 0], ["Te", "4c", 0, 0.9187, 0.25], ["Te", "8f", 0, 0.3589, 0.5724]], "relaxed_in": "r²SCAN+rVV10", "starting_structure": "a calculated one from the Open Quantum Materials Database"}, "ground_state": {"method": "r²SCAN+rVV10", "program": "dft", "energy_above_hull_meV_per_atom": 0, "band_gap_eV": 0.48, "band_gap_with_spin_orbit_eV": 0.4, "magnetic_order": "antiferromagnetic"}, "notes_on_the_results": {"notes": ["HSE06 with spin–orbit coupling isn't set up here for magnets. The change that the coupling makes in r²SCAN+rVV10 would leave a gap of 1.42 eV, but what it does to this partly filled shell there needn't hold in HSE06.", "The remaining notes are on the crystal's structure and ground state.", "The ground state's band edges weren't searched for again with spin–orbit coupling, so its gap with that may be too wide."]}, "run_times": {"this_property": ["HSE06 single point with band energies (24 atoms, 12 k-points, bands at 9 k-points, spin-polarised): 31 min on 32 vCPUs (Intel Xeon).", "PBEsol+U single point, 2 runs (24 atoms, 4 k-points, spin-polarised): 63 s to 5.5 min each on 4 vCPUs (Intel Xeon).", "PBEsol+U search for the lowest filling of the orbitals (24 atoms, 4 k-points, spin-polarised, light settings): 14 min on 4 vCPUs (Intel Xeon).", "HSE06 single point with band energies, with its SCF unconverged, 2 runs (24 atoms, 12 k-points, bands at 9 k-points, spin-polarised): 6.0 to 11 min each on 32 vCPUs (Intel Xeon).", "Together these used 27 vCPU-hours."]}}